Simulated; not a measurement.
{"formula": "Zr2Fe2Ge2C", "space_group": "C2/m", "property": "Bader charges", "method": {"name": "r²SCAN, with Bader's analysis of the density", "program": "our DFT code", "known_error": "In our tests on over 100 crystals, our DFT code's and VASP's mean charges of an element differed by 0.01 e in the median, and by about 0.3 e at most, in perchlorates, where our DFT code's match a calculation with all the electrons."}, "notes": ["A Bader charge is not an oxidation state: in a salt it's usually smaller, and in an alloy it also counts how the atoms share the space.", "Our own script averages the atoms' charges, and gives any maximum of the density on a bond between two like atoms of a non-metal or metalloid to those atoms.", "Electrons between the atoms, as in an electride, count as an atom's unless the density has a maximum there.", "The remaining notes are on the crystal's structure and ground state.", "r²SCAN puts the magnetic metals Cr, Fe and Co too low in energy beside many of their compounds, so one that has been made can seem unstable, most of all where that element is among its competing phases.", "r²SCAN can give a metal moments that are too large, or that the real one lacks, and can choose the wrong order."], "structure": {"cell": {"a": 10.293, "b": 3.614, "c": 6.643, "beta": 123.4}, "sites": [["Zr", "4i", 0.4388, 0, 0.7195], ["Fe", "4i", 0.2045, 0, 0.0823], ["Ge", "4i", 0.1441, 0, 0.6601], ["C", "2a", 0, 0, 0]], "relaxed_in": "r²SCAN", "starting_structure": "a calculated one, made by putting other elements into a structure from the Materials Project or the Crystallography Open Database and relaxing it with the learned potential PET-OMat"}, "values": {"mean_charges_e": {"Zr": 1.66, "Fe": 0.24, "Ge": -1.04, "C": -1.74}, "mean_basin_volumes_Å3": {"Zr": 13.9, "Fe": 11.8, "Ge": 19.6, "C": 12.6}}, "ground_state": {"method": "r²SCAN", "program": "our DFT code", "energy_above_hull_meV_per_atom": 47, "magnetic_order": "antiferromagnetic"}, "run_times": {"this_property": ["Our DFT code, r²SCAN single point with Bader charges (14 atoms, 420 k-points, spin-polarised): 95 s on 16 vCPUs (AMD EPYC)."]}}